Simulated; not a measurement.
{"title": "Dissociative adsorption, on bare Mo(110): EtSH dissociates at a bond to H", "sort": "dissociative adsorption", "process": "Steps of this sort occur in an inhibitor's adsorption for area-selective deposition. These molecules and this surface are one of many combinations that were calculated for comparison, and need not be a working process.", "equation": "EtSH → SEt* + H*", "notation": "A star marks what is bound to the surface.", "surface": "bare Mo(110)", "molecules": ["EtSH, ethanethiol"], "series": [{"series": "on several surfaces: EtSH dissociates at a bond to H", "what_changes": "the surface", "here": "bare Mo(110)"}, {"series": "on bare Mo(110): HY dissociates at a bond to H", "what_changes": "the molecule HY", "here": "EtSH"}], "method": {"slab": "The slab was cut from the bulk crystal, with 4 atomic layers. The lowest 2 are held at the bulk's places. The cell has r²SCAN+rVV10's own lattice constants. For this record DFT relaxed all but the 32 held atoms of the slab's 64 (Mo₆₄), in a periodic cell of 10.89 by 10.89 Å at 109° (1.12 nm²) that is 25 Å high.", "dft": "Plane-wave PAW DFT in our DFT code, with a cutoff of 510 eV (around which the plane waves fade out), a 3×3 mesh of k-points centred on Γ, Gaussian smearing of 0.2 eV and a dipole correction. Each gas is one molecule in a box, at the same cutoff. Structures were converged on r²SCAN+rVV10's own forces, to 0.03 eV/Å unless a doubt says otherwise, by our optimiser, in which a learned potential only chooses the next point. Each energy is then a single point with a search for lower electronic states, magnetic ones included. The values in rev-vdW-DF2 and RPBE are such single points on r²SCAN+rVV10's structures, and not those methods' own minima or saddles. RPBE has no dispersion term, so can put a state that dispersion binds, as it does a large adsorbed molecule, far too high.", "search": "Paths were searched with the potential PET-MAD (PET-MAD-S 1.6, learned from r²SCAN without spin), with D3(BJ) added. From 2 choices of reacting atoms it relaxed 160 poses with the bonds half made, tried to climb from 32 of them to saddles, and drove the bonds from 20 other starts, and found 20 paths, repeats included. The choices were of these sorts: over one Mo atom; with the molecule's H brought to a Mo atom bonded to ten Mo, and its S to a Mo atom bonded to ten Mo. A second learned potential made 171 further searches for saddles and relaxed 200 poses of the adsorbed gas. One of the lowest paths was then tried in DFT. A lower path, or another reaction altogether, may exist. Any barrier between the gas and the path's start wasn't searched for in DFT.", "zero_point_terms": "They are harmonic, from the vibrations of 11 atoms at and around the reacting bonds, with all the others held. Each is for r²SCAN+rVV10's own states, and needn't suit a method whose value is between others."}, "known_errors": ["This sort of step missed our check against measurements. Against 10 barriers from the gas to the dissociation of H₂, CH₄ and NH₃ on elemental metals, derived from experiments, r²SCAN+rVV10 was off by 0.34 eV on average (55% of their mean size), and too low in 9. Of 24 differences over 0.3 eV between those cases, r²SCAN+rVV10 had the right sign in 24, and was off by 0.26 eV (35%) on average. Most of the references are for a rigid face, where ours relaxes. That of H₂ on Ru is on the way in from the gas, where ours is a later saddle. No precursor was checked.", "In 97 random steps of this kind, searched with one potential, a second search with twice the tries found a path more than 0.1 eV lower, or one with no barrier, in 16, where barriers averaged 0.9 eV. Three slower ones hadn't ended, and neither search can find a mechanism that wasn't among its routes.", "On our structures, mostly of non-metals, VASP's single points repeated 133 of r²SCAN+rVV10's barriers to 0.008 eV on average (1% of their mean size), and 159 reaction energies to 0.012 eV (1%). A finer k-mesh moved such values by under 0.01 eV on average (under 1%), and by 0.17 eV at most.", "Energies are electronic ones, extrapolated to no smearing, with no zero-point, thermal or entropy terms and no spin–orbit coupling. They hold for this slab and coverage, and the slab's size wasn't varied for this case."], "reacting_bonds": {"site_and_mechanism": "with the molecule's H brought to a Mo atom bonded to ten Mo, and its S to a Mo atom bonded to ten Mo", "bonds_to_break": ["H73–S67"], "pairs_that_the_search_drew_together": ["H73–Mo52", "S67–Mo64"]}, "outcome": "No barrier was found along this path. DFT followed it downhill to the reacted state. It starts 0.39 eV below the reactants apart, with the gas's nearest atom 3.4 Å from one of the surface's. The gas can also stay whole, as the adsorbed complex, and the barrier from that is unknown.", "values": [{"quantity": "barrier from the path's start to its end", "definition": "No saddle was found, in r²SCAN+rVV10. The other methods didn't test that.", "eV": {"r²SCAN+rVV10": 0.0}}, {"quantity": "adsorption energy", "definition": "The energy of the adsorbed complex less that of the reactants apart. It's negative where the gas binds, before it reacts. Only places near the reacting sites were searched.", "eV": {"r²SCAN+rVV10": -1.91, "rev-vdW-DF2": -1.73, "RPBE": -0.87}, "agreement": "The slab's 2 methods with dispersion agree on the sign, and span 0.18 eV, or 9% of r²SCAN+rVV10's value. RPBE, without dispersion, has the same sign as r²SCAN+rVV10.", "zero_point_term_to_add_eV": {"r²SCAN+rVV10": 0.04}}, {"quantity": "reaction energy", "definition": "The energy of the path's end less that of the reactants apart. It's negative where the step releases energy. The product is the minimum in which this path ends, and may not be the lowest.", "eV": {"r²SCAN+rVV10": -3.67, "rev-vdW-DF2": -3.34, "RPBE": -2.45}, "agreement": "The slab's 2 methods with dispersion agree on the sign, and span 0.33 eV, or 9% of r²SCAN+rVV10's value. RPBE, without dispersion, has the same sign as r²SCAN+rVV10.", "zero_point_term_to_add_eV": {"r²SCAN+rVV10": -0.02}}], "notes": ["A separate search over sites and conformers found no product of this equation alone that lies more than 0.05 eV below this path's."], "states": {"about": "All of these are r²SCAN+rVV10's, unless a key names another method. An atom's number is its place in the cell, and a bonded neighbour is any atom within about 1.3 times the sum of the covalent radii, which at a saddle can be a mere contact. Energies count from the surface before the step, with any arriving gas far away. Where a molecule has no bound empty level, its LUMO is a state of its box. A d band's centre is taken from 10 eV below the Fermi level to 5 eV above. The dipole is the whole cell's, and is positive where its positive end is on top.", "in_order": [{"state": "the surface before the step", "is": "a minimum", "bonded_neighbours_Å": {"Mo52": "10 Mo at 2.65 to 3.14", "Mo64": "10 Mo at 2.65 to 3.15"}, "bader_charges_e": {"Mo52": -0.07, "Mo64": -0.07}, "work_function_eV": 4.74, "d_band_centres_from_the_fermi_level_eV": {"Mo52": -0.34, "Mo64": -0.34}, "dipole_e_Å": 0.08}, {"state": "the arriving gas", "is": "a molecule of C₂H₆S", "lengths_Å": {"H73–S67": 1.34}, "bonded_neighbours_Å": {"S67": "H73 1.34, C66 1.82", "H73": "S67 1.34"}, "bader_charges_e": {"S67": 0.0, "H73": -0.06}, "homo_lumo_gap_eV": {"r²SCAN+rVV10": 5.41}}, {"state": "the adsorbed complex", "is": "a minimum off the path, the lowest that was found with the gas whole, which may lie at another site", "energy_eV": -1.91, "lengths_Å": {"H73–S67": 1.36, "S67–Mo52": 2.43, "S67–Mo51": 2.43}, "bonded_neighbours_Å": {"Mo51": "S67 2.43, 10 Mo at 2.68 to 3.16", "Mo52": "S67 2.43, 10 Mo at 2.68 to 3.16", "S67": "H73 1.36, C66 1.84, Mo52 2.43, Mo51 2.43", "H73": "S67 1.36"}, "bader_charges_e": {"Mo51": 0.12, "Mo52": 0.13, "S67": -0.26, "H73": -0.02, "sum over the atoms from the gas": -0.21}, "work_function_eV": 3.83, "dipole_e_Å": 0.63, "other_bonds_since_the_reactants": "Mo51–S67 and Mo52–S67 formed"}, {"state": "the path's start", "is": "no minimum, but the point from which DFT's free relaxation began, as the potential's search placed it", "energy_eV": -0.39, "lengths_Å": {"H73–S67": 1.35, "H73–Mo52": 3.4, "S67–Mo64": 3.84}}, {"state": "the path's end", "is": "a minimum", "energy_eV": -3.67, "lengths_Å": {"H73–S67": 3.45, "H73–Mo52": 1.91, "S67–Mo64": 2.42}, "bonded_neighbours_Å": {"Mo52": "H73 1.91, S67 2.47, 10 Mo at 2.70 to 3.16", "Mo64": "S67 2.42, 10 Mo at 2.68 to 3.23", "S67": "C66 1.85, Mo49 2.41, Mo64 2.42, Mo52 2.47", "H73": "Mo52 1.91, Mo56 2.05, Mo51 2.05"}, "bader_charges_e": {"Mo52": 0.35, "Mo64": 0.12, "S67": -0.7, "H73": -0.49, "sum over the atoms from the gas": -1.07}, "work_function_eV": 3.99, "dipole_e_Å": 0.52, "other_bonds_since_the_reactants": "Mo49–S67, Mo51–H73, Mo52–S67 and Mo56–H73 formed"}]}, "structures": {"about": "Positions in Å of the reacting groups and the atoms that hold them, with the vacuum along +z. The slab is periodic in its plane, so two bonded atoms may be printed a cell apart. The minima and saddles are r²SCAN+rVV10's.", "the path's start": "Mo49 3.63 5.14 12.59; Mo51 5.45 0.00 12.59; Mo52 4.54 2.57 12.58; Mo56 7.26 2.56 12.59; Mo64 1.82 2.56 12.64; C65 3.74 1.03 18.46; C66 2.57 1.13 17.50; S67 2.68 2.57 16.39; H68 3.60 0.18 19.14; H69 4.68 0.87 17.92; H70 3.85 1.93 19.06; H71 2.46 0.22 16.90; H72 1.64 1.28 18.05; H73 3.91 2.31 15.91", "the path's end": "Mo49 3.64 5.18 12.60; Mo51 5.44 0.00 12.61; Mo52 4.56 2.56 12.68; Mo56 7.26 2.57 12.61; Mo64 1.78 2.54 12.60; C65 4.68 4.19 16.52; C66 3.36 3.53 16.16; S67 3.07 3.62 14.34; H68 4.84 4.14 17.60; H69 5.51 3.68 16.02; H70 4.69 5.23 16.21; H71 3.33 2.47 16.40; H72 2.51 4.04 16.62; H73 5.84 1.65 13.77"}, "run_times": ["search for the step's paths with the learned potential PET-MAD and D3(BJ) (73 atoms): 520 s on 16 vCPUs (Intel Xeon).", "first guesses at the step's saddles with the learned potential PET-MAD and D3(BJ) (73 atoms): 164 s on 16 vCPUs (AMD EPYC).", "searches for saddles and their ends with a learned potential, and not DFT, 3 runs (73 atoms): 18 to 157 s each on one shared H100.", "turning groups about their bonds, with no energies: 3 s on 4 vCPUs (AMD EPYC).", "relaxations with a learned potential, and not DFT, 2 runs (73 atoms): 32 to 35 s each on one shared H100.", "checks of the proposed structures with the learned potential PET-MAD and D3(BJ), 2 runs (73 atoms): 12 to 88 s each on 8 vCPUs (AMD EPYC, Intel Xeon).", "r²SCAN+rVV10 relaxation in our DFT code, with the learned potential PET-MAD choosing the steps, 7 runs (64 to 73 atoms): 136 to 457 s each on 16 vCPUs (AMD EPYC).", "r²SCAN+rVV10 single point in our DFT code, with a search for lower electronic states, 9 runs (64 to 73 atoms): 494 to 1,324 s each on 16 vCPUs (AMD EPYC, Intel Xeon).", "r²SCAN+rVV10 relaxation of a molecule in our DFT code, with the learned potential PET-MAD choosing the steps (9 atoms): 20 s on 8 vCPUs (AMD EPYC).", "r²SCAN+rVV10 single point of a molecule in our DFT code, with a search for lower electronic states (9 atoms): 21 s on 8 vCPUs (AMD EPYC).", "r²SCAN+rVV10 search for saddles and their ends in our DFT code, with the learned potential PET-MAD choosing the steps (73 atoms): 1,183 s on 16 vCPUs (AMD EPYC).", "search for the lowest product with the learned potential PET-MAD and D3(BJ) (73 atoms): 193 s on 16 vCPUs (AMD EPYC).", "rev-vdW-DF2 single point of a molecule in our DFT code, with a search for lower electronic states (9 atoms): 31 s on 8 vCPUs (AMD EPYC).", "RPBE single point of a molecule in our DFT code, with a search for lower electronic states (9 atoms): 16 s on 8 vCPUs (AMD EPYC).", "rev-vdW-DF2 single point in our DFT code, with a search for lower electronic states (64 atoms): 246 s on 16 vCPUs (AMD EPYC).", "RPBE single point in our DFT code, with a search for lower electronic states (64 atoms): 235 s on 16 vCPUs (AMD EPYC).", "rev-vdW-DF2 single points on 2 structures in our DFT code, with a search for lower electronic states (73 atoms): 878 s on 16 vCPUs (AMD EPYC).", "RPBE single points on 2 structures in our DFT code, with a search for lower electronic states (73 atoms): 1,007 s on 16 vCPUs (AMD EPYC).", "r²SCAN+rVV10 force constants by finite differences in our DFT code, 3 runs (64 to 73 atoms): 388 to 2,623 s each on 16 vCPUs (AMD EPYC).", "r²SCAN+rVV10 force constants by finite differences in our DFT code (9 atoms): 273 s on 8 vCPUs (AMD EPYC)."]}